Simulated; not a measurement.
{"formula": "NaAm5Se8", "space_group": "I-4", "property": "Bader charges", "method": {"name": "r²SCAN+rVV10, with Bader's analysis of the density", "program": "our DFT code", "known_error": "In our tests on over 100 crystals, our DFT code's and VASP's mean charges of an element differed by 0.01 e in the median, and by about 0.3 e at most, in perchlorates, where our DFT code's match a calculation with all the electrons."}, "notes": ["A Bader charge is not an oxidation state: in a salt it's usually smaller, and in an alloy it also counts how the atoms share the space.", "Our own script averages the atoms' charges, and gives any maximum of the density on a bond between two like atoms of a non-metal or metalloid to those atoms.", "Electrons between the atoms, as in an electride, count as an atom's unless the density has a maximum there.", "The values leave out spin–orbit coupling.", "The remaining notes are on the crystal's structure and ground state.", "Nearly all the compounds of Am from which the hull is built are copies of like elements' compounds, so a missing competing phase is likelier than usual.", "A partly filled 5f shell has several states in r²SCAN, and a calculation can end in one that is up to 0.1 eV per atom above the lowest, with another gap and another ranking of the magnetic orders. In our tests against measurement, r²SCAN bound trivalent americium too weakly, by about 0.8 eV for each Am atom, and tetravalent by 0.4. So it can make americium divalent where it really isn't.", "The ground state's moments on americium are the spins alone, without the orbital moments that spin–orbit coupling brings. In trivalent americium, the usual kind, the orbital moment cancels the spin, so americium may really have no moment.", "r²SCAN puts the filled 5f levels of americium too high and the empty ones too low, which can close a gap, and then makes its magnetic order unreliable.", "r²SCAN+rVV10 can give a metal moments that are too large, or that the real one lacks, and can choose the wrong order."], "structure": {"cell": {"a": 8.774, "c": 8.818}, "sites": [["Na", "2a", 0, 0, 0], ["Am", "2c", 0, 0.5, 0.25], ["Am", "8g", 0.1269, 0.2519, 0.6283], ["Se", "8g", 0.0752, 0.1796, 0.3092], ["Se", "8g", 0.0738, 0.3263, 0.9492]], "relaxed_in": "r²SCAN+rVV10", "starting_structure": "a guess, made by putting other elements into another crystal's structure, with its cell estimated from like compounds, by learned potentials and a fit to DFT's volumes"}, "values": {"mean_charges_e": {"Na": 0.86, "Am": 1.59, "Se": -1.1}, "mean_basin_volumes_Å3": {"Na": 9.1, "Am": 20.4, "Se": 28.6}}, "ground_state": {"method": "r²SCAN+rVV10", "program": "our DFT code", "energy_above_hull_meV_per_atom": 25, "magnetic_order": "ferromagnetic"}, "run_times": {"this_property": ["Our DFT code, r²SCAN+rVV10 single point with Bader charges (14 atoms, 256 k-points, spin-polarised): 2.9 min on 16 vCPUs (Intel Xeon)."]}}